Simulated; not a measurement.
{"formula": "PdGa12Al6", "space_group": "R-3", "property": "optical response and colour of a metal", "method": {"name": "r²SCAN", "program": "dft", "known_error": "In our tests on 21 metals, its reflectance near 633 nm missed the measured one by 4 percentage points in the median, but by 19 to 28 in copper, TiN and AuAl₂, and in an earlier test by 38 in VN."}, "notes": ["The spectrum is that of independent particles, without local fields or spin–orbit coupling. The free electrons' damping isn't calculated, but taken as 0.1 eV. The transitions between bands are smeared by 0.1 eV, and their lifetimes, which would smooth peaks and dips, are left out.", "A reflectance is a flat surface's at normal incidence, and the colour is that of its mirror reflection in daylight. They and ε are means over polarisations. The film is free-standing and has that mean ε, and the sunlight is AM1.5G. The sphere is far smaller than the wavelength, and a value for a range is a mean over photon energy.", "The lowest plasmon is taken as the first energy at which ε₁ rises through zero with an ε₂ under 2, or under 5 if that zero is sharp. The strongest peak of energy loss can lie far higher. Over 8 eV ε₁ often grazes zero, so the plasmon can be many eV wide, and another zero could have counted. Its energy hasn't been tested against measurement."], "structure": {"cell": {"a": 10.777, "c": 10.334}, "sites": [["Pd", "3a", 0, 0, 0], ["Ga", "18f", 0.0543, 0.2527, 0.9343], ["Ga", "18f", 0.056, 0.2625, 0.4386], ["Al", "18f", 0.0347, 0.1655, 0.6921]], "relaxed_in": "r²SCAN", "starting_structure": "a calculated one from the Alexandria database"}, "values": {"unscreened_plasma_energy_of_free_electrons_eV": 5.06, "least_unscreened_plasma_energy_over_polarisations_eV": 4.82, "polarisation_of_plasmon_and_onset": "along c", "lowest_plasmon_eV": 13.91, "interband_onset_eV": null, "reflectance_percent": {"450 nm": 77, "550 nm": 79, "633 nm": 79, "650 nm": 79}, "permittivity_at_633_nm": {"ε1": -31, "ε2": 33}, "interband_ε2": {"0.5 eV": 211, "0.75 eV": 126, "1 eV": 91, "1.25 eV": 66, "1.5 eV": 51, "2 eV": 32, "3 eV": 14, "5 eV": 3.4}, "plasmonic_quality_−ε1/ε2_at_633_nm": 0.93, "colour_CIELAB": {"L*": 91, "a*": 0, "b*": 1, "C*": 1}, "sunlight_absorbed_by_an_opaque_piece_percent": 20, "daylight_through_a_10_nm_film_percent": 11, "width_of_hyperbolic_range_eV": 0.0, "absorption_of_a_small_sphere_in_water_um2_per_um3": {"400 to 700 nm": 6.7, "700 to 1350 nm": 1.8}, "mean_interband_ε2_from_800_to_2500_nm": 100}, "ground_state": {"method": "r²SCAN", "program": "dft", "energy_above_hull_meV_per_atom": 137, "magnetic_order": "none"}, "notes_on_the_results": {"notes": ["The free electrons' plasma energy is 5.06 eV (4.8 across c and 5.5 along c). The plasmon is given for light polarised along c, where the crystal conducts best. With the transitions between bands, the lowest plasmon lies at 13.91 eV, where that polarisation's ε₁ rises through zero and ε₂, with the free electrons' part, is 0.19.", "For light polarised along c, the ε₂ of the transitions between bands is already over 1 at 0.3 eV, the lowest energy that is looked at, so no onset is given. A clear window, in which it stays under 1 just above the plasmon, is looked for only where the plasmon lies under 5 eV.", "At 633 nm, depending on the polarisation, it reflects 78% across c and 81% along c, a contrast of 3 points.", "The absorption of a small sphere of it in water has no strong, clear peak between 0.5 and 5 eV, but rises to 58 μm² per μm³ by 5 eV. The sphere's plasmon needs ε₁ near −3.5 and a small ε₂."]}, "run_times": {"this_property": ["r²SCAN single point with independent-particle optics (19 atoms, 160 k-points, 204 bands, k·p interpolation between the k-points): 90 s on 16 vCPUs (Intel Xeon)."]}}